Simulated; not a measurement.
{"formula": "C38H32O4Si4", "space_group": "P-1", "property": "orbital make-up of the electronic states", "method": {"name": "r²SCAN+rVV10, with Löwdin's projections of the states", "program": "our DFT code", "known_error": "In our tests on 61 crystals, our DFT code and VASP agreed within 0.05 eV on a centre and 1 point on a share nine times in ten, but another choice of orbitals often changes a share by 10 to 60% of itself, and typically moves a centre by 0.1 eV, or by 0.3 for an early metal's d and 0.7 for a metal's p."}, "notes": ["Our DFT code projects the states on free atoms' orbitals, made orthogonal by Löwdin's method, and our own script averages over energy, so counts and shares are approximate.", "A shell's centre is the mean energy of the middle 80% of its filled states, over all its element's atoms, and its marks are the means around their 10% and 90% points. Its count includes its share of the bonds, so a formally empty shell has one too.", "What a shell has below the lowest energy that is counted, as in the 2s bands of N, O and F, is left out, so its count can be short.", "Energies are from the valence-band top, and states are counted down to −12 eV. A shell may have gaps between its marks, so its centre is a mean and needn't be a level. Weight in a distant band can pull a mark far out, and the centre too.", "The shares of the highest filled and the lowest empty state are means over any states that are degenerate with them. Those within 0.3 eV can differ, since a flatter band nearby can outweigh that state.", "The rest of the states lies in shells that aren't named, such as most elements' outer s, or in no orbital, as between the atoms.", "The remaining notes are on the crystal's structure and ground state.", "In a crystal of molecules, the gap in r²SCAN+rVV10 was typically 35 to 45% narrower than by G₀W₀ in our tests."], "structure": {"cell": {"a": 8.569, "b": 8.6, "c": 10.785, "alpha": 89.5, "beta": 81.22, "gamma": 78.24}, "sites": [["H", "2i", -0.0094, 0.5188, 0.296], ["H", "2i", 0.0253, 0.6945, 0.8936], ["H", "2i", 0.2074, 0.3441, 0.0255], ["H", "2i", 0.2445, 0.5843, 0.1919], ["H", "2i", 0.258, 0.4936, 0.5093], ["H", "2i", 0.2557, 0.0763, 0.4135], ["H", "2i", 0.2776, 0.7765, 0.8101], ["H", "2i", 0.2784, 0.5647, 0.6576], ["H", "2i", 0.2898, 0.9897, 0.1647], ["H", "2i", 0.3756, 0.6382, 0.5203], ["H", "2i", 0.3919, 0.164, 0.5819], ["H", "2i", 0.413, 0.9211, 0.9445], ["H", "2i", 0.4302, 0.7216, 0.3009], ["H", "2i", 0.4749, 0.3706, 0.9197], ["H", "2i", 0.5039, 0.3985, 0.1994], ["H", "2i", 0.5091, 0.1432, 0.3101], ["Si", "2i", 0.0382, 0.0947, 0.6866], ["Si", "2i", 0.0869, 0.7601, 0.5584], ["C", "2i", 0.0108, 0.7978, 0.0779], ["C", "2i", 0.0823, 0.7577, 0.9545], ["C", "2i", 0.0859, 0.882, 0.1551], ["C", "2i", 0.1035, 0.4354, 0.2994], ["C", "2i", 0.1034, 0.293, 0.3632], ["C", "2i", 0.1461, 0.2369, 0.864], ["C", "2i", 0.1972, 0.1872, 0.7372], ["C", "2i", 0.2263, 0.8028, 0.9075], ["C", "2i", 0.231, 0.9245, 0.1067], ["C", "2i", 0.2469, 0.473, 0.2405], ["C", "2i", 0.2452, 0.3057, 0.9282], ["C", "2i", 0.2519, 0.1887, 0.3657], ["C", "2i", 0.2653, 0.5996, 0.5613], ["C", "2i", 0.3011, 0.8857, 0.9827], ["C", "2i", 0.3498, 0.2027, 0.679], ["C", "2i", 0.3926, 0.3684, 0.2448], ["C", "2i", 0.3955, 0.2257, 0.3072], ["C", "2i", 0.3966, 0.3208, 0.8681], ["C", "2i", 0.4503, 0.2682, 0.7443], ["O", "2i", 0.0667, 0.8094, 0.4142], ["O", "2i", 0.1161, 0.9161, 0.6307]], "relaxed_in": "r²SCAN+rVV10", "starting_structure": "a measured one from the Crystallography Open Database"}, "values": {"filled_shells": {"H 1s": {"electrons_per_atom": 0.7, "centre_eV": -5.57, "lower_mark_eV": -9.5, "upper_mark_eV": -3.0}, "Si 3p": {"electrons_per_atom": 1.2, "centre_eV": -5.02, "lower_mark_eV": -8.6, "upper_mark_eV": -1.9}, "C 2p": {"electrons_per_atom": 3.0, "centre_eV": -4.47, "lower_mark_eV": -9.2, "upper_mark_eV": -1.1}, "O 2p": {"electrons_per_atom": 5.2, "centre_eV": -4.64, "lower_mark_eV": -8.7, "upper_mark_eV": -2.2}}, "shares_within_0.3_eV_of_the_valence_band_top_percent": {"C 2p": 99, "the rest": 1}, "shares_within_0.3_eV_of_the_conduction_band_bottom_percent": {"C 2p": 83, "Si 3p": 9, "O 2p": 2, "the rest": 6}, "shares_of_the_highest_filled_state_percent": {"C 2p": 99, "O 2p": 1, "the rest": 1}, "shares_of_the_lowest_empty_state_percent": {"C 2p": 81, "Si 3p": 10, "O 2p": 1, "H 1s": 1, "the rest": 7}}, "ground_state": {"method": "r²SCAN+rVV10", "program": "our DFT code", "energy_above_hull_meV_per_atom": 150, "magnetic_order": "none"}, "run_times": {"this_property": ["Our DFT code, r²SCAN+rVV10 single point with density of states (78 atoms, 3×3×3 k-mesh, 294-point k-mesh for the density of states): 6.9 min on 16 vCPUs (Intel Xeon)."]}}